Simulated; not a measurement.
{"formula": "Mn2NbV3O12", "space_group": "P1", "property": "electric field gradients and quadrupole couplings", "method": {"name": "r²SCAN+U (U = 1.7 eV on Mn and 1 eV on V)", "program": "dft", "known_error": "In our tests on 74 crystals, none a known magnet or with a U, 83 quadrupole couplings lay typically 10% from the measured ones, but small ones can be far off, and in four salts with nearly degenerate d orbitals Fe's Mössbauer splittings were mostly 1.6 to 3 times too large."}, "notes": ["The gradients are for atoms at rest. Vzz is the tensor's principal value of largest size. A coupling is the size of eQVzz/h, for the isotope's tabulated quadrupole moment Q (Stone, IAEA, INDC(NDS)-0833, 2021). A site's number counts its element's sites in the structure's order.", "The gradients are those of the magnetic state, whose order, uneven filling of the orbitals or slight distortion can give a site a gradient or an asymmetry that the structure's symmetry forbids. Where it makes a site's atoms differ, the largest is given. An NQR line leaves out the hyperfine field of that order, which would split it.", "The remaining notes are on the crystal's structure and ground state.", "In our tests on oxides of divalent Mn or Ni, the gap in r²SCAN with a U was mostly too narrow, by up to 1.8 eV.", "r²SCAN+U can choose the wrong magnetic order, or give one to a crystal that really has none."], "caution": "Some of these results are doubtful; see the notes after them.", "structure": {"cell": {"a": 5.062, "b": 6.753, "c": 7.149, "alpha": 89.98, "beta": 110.82, "gamma": 111.92}, "sites": [["Mn", "1a", 0, 0, 0], ["Mn", "1a", 0.478, 0.9922, 0.494], ["Nb", "1a", 0.3577, 0.635, 0.0869], ["V", "1a", 0.1154, 0.3422, 0.4047], ["V", "1a", 0.6213, 0.3487, 0.8993], ["V", "1a", 0.8451, 0.6408, 0.5909], ["O", "1a", -0.0044, 0.5501, 0.8338], ["O", "1a", 0.1145, 0.1073, 0.3291], ["O", "1a", 0.1399, 0.7048, 0.5139], ["O", "1a", 0.3275, 0.2916, 0.9815], ["O", "1a", 0.3639, 0.8916, 0.1728], ["O", "1a", 0.4509, 0.4243, 0.65], ["O", "1a", 0.5106, 0.5519, 0.3519], ["O", "1a", 0.6108, 0.1113, 0.8222], ["O", "1a", 0.679, 0.7061, 0.0052], ["O", "1a", 0.821, 0.2776, 0.48], ["O", "1a", 0.8487, 0.8762, 0.6673], ["O", "1a", 0.9578, 0.4183, 0.1484]], "relaxed_in": "r²SCAN+U (U = 1.7 eV on Mn and 1 eV on V)", "starting_structure": "a calculated one from the Open Quantum Materials Database"}, "values": {"sites": {"Mn1": {"Vzz_1e21_V_per_m2": -6.21, "asymmetry": 0.86, "isotope": "55Mn", "quadrupole_coupling_size_MHz": 49.5, "highest_NQR_line_MHz": 13.4}, "Mn2": {"Vzz_1e21_V_per_m2": 4.69, "asymmetry": 0.88, "isotope": "55Mn", "quadrupole_coupling_size_MHz": 37.4, "highest_NQR_line_MHz": 10.1}, "Nb": {"Vzz_1e21_V_per_m2": 7.87, "asymmetry": 0.24, "Vzz_axis": "at 80° to its shortest bond (to O)", "isotope": "93Nb", "quadrupole_coupling_size_MHz": 60.9, "highest_NQR_line_MHz": 10.1}, "V1": {"Vzz_1e21_V_per_m2": 4.96, "asymmetry": 0.58, "isotope": "51V", "quadrupole_coupling_size_MHz": 6.24, "highest_NQR_line_MHz": 1.29}, "V2": {"Vzz_1e21_V_per_m2": 4.1, "asymmetry": 0.52, "isotope": "51V", "quadrupole_coupling_size_MHz": 5.16, "highest_NQR_line_MHz": 1.08}, "V3": {"Vzz_1e21_V_per_m2": 4.87, "asymmetry": 0.07, "isotope": "51V", "quadrupole_coupling_size_MHz": 6.12, "highest_NQR_line_MHz": 1.31}, "O1": {"Vzz_1e21_V_per_m2": 4.1, "asymmetry": 0.83, "isotope": "17O", "quadrupole_coupling_size_MHz": 2.54, "highest_NQR_line_MHz": 0.69}, "O2": {"Vzz_1e21_V_per_m2": -3.46, "asymmetry": 0.28, "isotope": "17O", "quadrupole_coupling_size_MHz": 2.14, "highest_NQR_line_MHz": 0.632}, "O3": {"Vzz_1e21_V_per_m2": -1.67, "asymmetry": 0.55, "isotope": "17O", "quadrupole_coupling_size_MHz": 1.03, "highest_NQR_line_MHz": 0.294}, "O4": {"Vzz_1e21_V_per_m2": 1.61, "asymmetry": 0.72, "isotope": "17O", "quadrupole_coupling_size_MHz": 0.995, "highest_NQR_line_MHz": 0.276}, "O5": {"Vzz_1e21_V_per_m2": 3.54, "asymmetry": 0.47, "isotope": "17O", "quadrupole_coupling_size_MHz": 2.19, "highest_NQR_line_MHz": 0.632}, "O6": {"Vzz_1e21_V_per_m2": 5.47, "asymmetry": 0.46, "isotope": "17O", "quadrupole_coupling_size_MHz": 3.39, "highest_NQR_line_MHz": 0.978}, "O7": {"Vzz_1e21_V_per_m2": 4.19, "asymmetry": 0.55, "isotope": "17O", "quadrupole_coupling_size_MHz": 2.59, "highest_NQR_line_MHz": 0.739}, "O8": {"Vzz_1e21_V_per_m2": -2.52, "asymmetry": 0.49, "isotope": "17O", "quadrupole_coupling_size_MHz": 1.56, "highest_NQR_line_MHz": 0.448}, "O9": {"Vzz_1e21_V_per_m2": -2.19, "asymmetry": 0.94, "isotope": "17O", "quadrupole_coupling_size_MHz": 1.35, "highest_NQR_line_MHz": 0.362}, "O10": {"Vzz_1e21_V_per_m2": -1.92, "asymmetry": 0.34, "isotope": "17O", "quadrupole_coupling_size_MHz": 1.19, "highest_NQR_line_MHz": 0.349}, "O11": {"Vzz_1e21_V_per_m2": -3.44, "asymmetry": 0.26, "isotope": "17O", "quadrupole_coupling_size_MHz": 2.13, "highest_NQR_line_MHz": 0.631}, "O12": {"Vzz_1e21_V_per_m2": 5.7, "asymmetry": 0.42, "isotope": "17O", "quadrupole_coupling_size_MHz": 3.53, "highest_NQR_line_MHz": 1.02}}}, "ground_state": {"method": "r²SCAN+U", "program": "dft", "energy_above_hull_meV_per_atom": 18, "magnetic_order": "antiferromagnetic", "kind_of_order_is_decided_in_this_method": false}, "notes_on_the_results": {"notes": ["By Löwdin's projections, Nb's d orbitals hold 3.09 electrons, and dxy + dx²−y² − (dxz + dyz)/2 − dz² is +0.03, with z along the axis of Vzz. These counts move charge from anions to cations, so they compare only between sites with like neighbours, and to about 0.03 electron. A positive imbalance makes Vzz more positive, but uneven p orbitals, which aren't counted, often outweigh it.", "Where the asymmetry is near 1, Vzz's sign and axis say little.", "The remaining notes are on the crystal's structure and ground state.", "The magnetic order is undecided, since the lowest states are too close to rank with confidence.", "The gap depends on the order: in r²SCAN+U and on the same k-points, another state, with a net moment of 10.0 μB per formula unit, has a gap that is 0.27 eV narrower."]}, "run_times": {"this_property": ["r²SCAN+U single point with electric field gradients (36 atoms, 120 k-points, spin-polarised): 79 s on 16 vCPUs (AMD EPYC).", "r²SCAN+U single point (36 atoms, 120 k-points, spin-polarised): 2.3 min on 16 vCPUs (AMD EPYC).", "Together these used 58 vCPU-minutes."]}}